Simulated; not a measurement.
{"title": "Cl(g) + H* → HCl(g), at a surface C atom on H-covered diamond(110)", "sort": "abstraction by a radical", "process": "epitaxy on diamond from the vapour, or its doping, pretreatment or contamination", "equation": "Cl(g) + H* → HCl(g)", "surface": "H-covered diamond(110): unreconstructed. Each dangling bond bears H. The site is a surface C atom. In the equation, * marks a group on the surface.", "molecules": ["atomic chlorine"], "series": [{"series": "abstraction by a radical, as the crystal changes (reaction: Cl(g) + H* → HCl(g); face: (110); cover of the other sites: H)", "what_changes": "the crystal", "here": "diamond, at a surface C atom"}, {"series": "abstraction by a radical, as the reaction changes (crystal: diamond; face: (110); cover of the other sites: H; at a surface C atom)", "what_changes": "the reaction", "here": "Cl(g) + H* → HCl(g)"}, {"series": "abstraction by a radical, as the face changes (reaction: Cl(g) + H* → HCl(g); crystal: diamond; cover of the other sites: H; at a surface C atom)", "what_changes": "the face", "here": "(110)"}], "method": {"slab": "The slab has 4 atomic layers, and was built at the bulk's r²SCAN+rVV10 lattice constants. Its lowest layer is held, as is the underside's ending of H. The top's reconstruction and cover were chosen, and weren't tested against others. For this record DFT relaxed all but the 48 held atoms of the slab's 144 (C₉₆H₄₈), in a periodic cell of 10.06 by 10.67 Å at 90° (1.07 nm²) that is 20 Å high.", "dft": "Plane-wave PAW DFT in our DFT code, with a cutoff of 510 eV (around which the plane waves fade out), a 2×2 mesh of k-points shifted from Γ by 0.5 and 0.5 of a step, Gaussian smearing of 0.02 eV and a dipole correction. Each gas is one molecule in a box, at the same cutoff. Structures were converged on r²SCAN+rVV10's own forces, to 0.03 eV/Å unless a doubt says otherwise, by our optimiser, in which a learned potential only chooses the next point. Each energy is then a single point with a search for lower electronic states, magnetic ones included. The values in HSE06-D3(BJ), rev-vdW-DF2 and RPBE are such single points on r²SCAN+rVV10's structures, and not those methods' own minima or saddles. RPBE has no dispersion term, so can put a state that dispersion binds, as it does a large adsorbed molecule, far too high.", "search": "Paths were searched with the potential PET-MAD (PET-MAD-S 1.6, learned from r²SCAN without spin), with D3(BJ) added. From 1 choice of reacting atoms it relaxed 80 poses with the bonds half made, tried to climb from 2 of them to saddles, and drove the bonds from 10 other starts, and found 10 paths, repeats included. One of the lowest paths was then tried in DFT. A lower path, or another reaction altogether, may exist. Any barrier between the gas and the path's start wasn't searched for in DFT.", "clusters": "A value “on a cluster” is the slab's in HSE06-D3(BJ), plus the named method's less HSE06-D3(BJ)'s on C4H10Cl, which is cut from each structure around the reacting atoms, with H on its 7 cut bonds. A gas is its own cluster. Those runs are our DFT code's, all-electron and scalar-relativistic, with the functionals in x2c-TZVPPall with added diffuse functions, and with no counterpoise correction. CCSD(T) is on restricted Hartree–Fock orbitals, with a frozen core and frozen natural orbitals, in x2c-TZVPPall, and MP2 adds the step to x2c-QZVPPall with diffuse functions, without extrapolating. Whatever the cluster leaves out, such as most of a molecule's binding by dispersion, stays the hybrid's. As a test of the cut, the change from r²SCAN+rVV10 to HSE06-D3(BJ) in the reaction energy differs by 0.02 eV between cluster and slab, or 6% of that value.", "zero_point_terms": "They are harmonic, from the vibrations of 8 atoms at and around the reacting bonds, with all the others held. Each is for r²SCAN+rVV10's own states, and needn't suit a method whose value is between others.", "warnings": "The optimiser's points go through the program's interface for dynamics, which can warn of a trajectory's energy whenever the search jumps to an unrelated structure. A real change of electronic state at a given structure shows against its single point, and is then listed as a doubt."}, "known_errors": ["This sort of step missed our check against measurements. Against 3 measured activation energies for an H atom to take hydrogen from silicon or diamond, with zero-point terms added and the lowest of our mechanisms for each, r²SCAN+rVV10 was off by 0.15 eV on average (131% of their mean size), and too low in each. Most of that error is diamond's, as silicon has almost no barrier.", "In 94 random steps of this kind, a second search with two to four times the tries found a path more than 0.1 eV lower, or one with no barrier, in 6, where barriers averaged 1.0 eV. Six slower ones hadn't ended, and neither search can find a mechanism that wasn't among its routes.", "On our structures, mostly of non-metals, VASP's single points repeated 133 of r²SCAN+rVV10's barriers to 0.008 eV on average (1% of their mean size), and 159 reaction energies to 0.012 eV (1%). A finer k-mesh moved such values by under 0.01 eV on average (under 1%), and by 0.17 eV at most.", "Energies are electronic ones, extrapolated to no smearing, with no zero-point, thermal or entropy terms and no spin–orbit coupling. They hold for this slab and coverage, and the slab's size wasn't varied for this case."], "doubts": ["Some of these results are doubtful; see the notes after them."], "reacting_bonds": {"site_and_mechanism": "the radical bonds to the H atom", "bonds_to_form": ["Cl145–H143"], "bonds_to_break": ["C11–H143"]}, "outcome": "No saddle was found. The atoms were dragged into the product's bonding, and fell out of it when they were let go. So as far as it was followed, the step needs only the rise to the products apart. The rest of the way to the gas wasn't calculated.", "values": [{"quantity": "rise with no saddle", "definition": "The energy of the products apart less that of the path's start. r²SCAN+rVV10 found no saddle on the way. The other methods didn't test for one.", "eV": {"r²SCAN+rVV10": 0.87, "CCSD(T) on a cluster": null, "HSE06-D3(BJ)": 0.53, "rev-vdW-DF2": 1.02, "RPBE": 0.63, "ωB97M-V on a cluster": null}, "agreement": "The slab's 3 methods with dispersion span 0.49 eV, or 56% of r²SCAN+rVV10's value.", "zero_point_term_to_add_eV": {"r²SCAN+rVV10": -0.18}}, {"quantity": "adsorption energy, with the surface already a radical", "definition": "The energy of the path's start less that of the reactants apart. In that state the surface already has unpaired spins, so the gas isn't merely adsorbed. Only places near the reacting sites were searched.", "eV": {"r²SCAN+rVV10": -1.29, "CCSD(T) on a cluster": null, "HSE06-D3(BJ)": -0.81, "rev-vdW-DF2": -1.38, "RPBE": -1.11, "ωB97M-V on a cluster": null}, "agreement": "The slab's 3 methods with dispersion agree on the sign, and span 0.57 eV, or 44% of r²SCAN+rVV10's value. RPBE, without dispersion, has the same sign as r²SCAN+rVV10.", "zero_point_term_to_add_eV": {"r²SCAN+rVV10": 0.01}}, {"quantity": "reaction energy", "definition": "The energy of the products apart less that of the reactants apart. It's negative where the step releases energy. The surface after was relaxed from this path's end, and may not be in its lowest form.", "eV": {"r²SCAN+rVV10": -0.42, "CCSD(T) on a cluster": -0.1, "HSE06-D3(BJ)": -0.28, "rev-vdW-DF2": -0.37, "RPBE": -0.48, "ωB97M-V on a cluster": -0.17}, "agreement": "The slab's 3 methods with dispersion agree on the sign, and span 0.14 eV, or 33% of r²SCAN+rVV10's value. RPBE, without dispersion, has the same sign as r²SCAN+rVV10.", "zero_point_term_to_add_eV": {"r²SCAN+rVV10": -0.17}}], "notes": ["CCSD(T) on a cluster gave no energy for the path's start. A closed shell or a doublet on the cluster can't stand for the slab's spin.", "HSE06-D3(BJ)'s values, and those on a cluster that build on them, are less sure, since the program warned of the path's start (gap may close).", "ωB97M-V on a cluster gave no energy for the path's start. A closed shell or a doublet on the cluster can't stand for the slab's spin."], "states": {"about": "All of these are r²SCAN+rVV10's, unless a key names another method. An atom's number is its place in the cell, and a bonded neighbour is any atom within about 1.3 times the sum of the covalent radii, which at a saddle can be a mere contact. Energies count from the surface before the step, with any arriving gas far away. Stiff vibrations are the harmonic ones above 1300 cm⁻¹, of the atoms around the reacting bonds alone. Atoms' moments are Hirshfeld's. A slab's gap and edges are those of the whole thin slab at its k-points, surface states and underside included, so they aren't the material's own. Those points omit Γ, so they can overstate even the slab's gap, and serve only to compare states. Where a molecule has no bound empty level, its LUMO is a state of its box. The dipole is the whole cell's, and is positive where its positive end is on top.", "in_order": [{"state": "the surface before the step", "is": "a minimum", "lengths_Å": {"C11–H143": 1.09}, "stiff_vibrations_per_cm": [1312, 1318, 1360, 1395, 3020, 3027, 3036], "bonded_neighbours_Å": {"C11": "H143 1.09, C6 1.52, C7 1.52, C35 1.53", "H143": "C11 1.09"}, "bader_charges_e": {"C11": 0.04, "H143": -0.04}, "gap_eV": {"r²SCAN+rVV10": 3.34, "HSE06-D3(BJ)": 3.82}, "band_edges_from_the_vacuum_eV": {"r²SCAN+rVV10": {"highest_filled": -4.0, "lowest_empty": -0.66}, "HSE06-D3(BJ)": {"highest_filled": -4.49, "lowest_empty": -0.67}}, "dipole_e_Å": -0.02}, {"state": "the arriving gas", "is": "an atom of Cl", "bonded_neighbours_Å": {"Cl145": "none"}, "bader_charges_e": {"Cl145": 0.0}, "moments_muB": {"molecule": 1.0, "Cl145": 1.0}}, {"state": "the path's start", "is": "a minimum", "energy_eV": -1.29, "lengths_Å": {"Cl145–H143": 2.32, "C11–H143": 1.09}, "stiff_vibrations_per_cm": [1305, 1316, 1372, 1405, 2950, 3055, 3057], "bonded_neighbours_Å": {"C11": "H143 1.09, C7 1.52, C6 1.52, C35 1.52", "H143": "C11 1.09", "Cl145": "none"}, "bader_charges_e": {"C11": 0.01, "H143": 0.06, "Cl145": -0.62}, "moments_muB": {"cell": 1.0, "Cl145": 0.27}, "gap_eV": {"r²SCAN+rVV10": 0.06, "HSE06-D3(BJ)": 0.06}, "dipole_e_Å": -1.33}, {"state": "the path's end", "is": "no minimum, but the point to which the atoms were dragged", "energy_eV": -0.64, "lengths_Å": {"Cl145–H143": 1.29, "C11–H143": 2.94}}, {"state": "the surface after the step", "is": "a minimum", "stiff_vibrations_per_cm": [1349, 1356, 3030, 3032], "bonded_neighbours_Å": {"C11": "C6 1.49, C7 1.49, C35 1.49"}, "bader_charges_e": {"C11": -0.08}, "moments_muB": {"cell": 1.0, "C11": 0.58}, "gap_eV": {"r²SCAN+rVV10": 2.33, "HSE06-D3(BJ)": 3.05}, "band_edges_from_the_vacuum_eV": {"r²SCAN+rVV10": {"highest_filled": -3.55, "lowest_empty": -1.22}, "HSE06-D3(BJ)": {"highest_filled": -4.0, "lowest_empty": -0.95}}, "dipole_e_Å": -0.08}, {"state": "the leaving gas", "is": "a molecule of HCl", "lengths_Å": {"Cl145–H143": 1.28}, "stiff_vibrations_per_cm": [2971], "bonded_neighbours_Å": {"H143": "Cl145 1.28", "Cl145": "H143 1.28"}, "bader_charges_e": {"H143": 0.29, "Cl145": -0.29}, "homo_lumo_gap_eV": {"r²SCAN+rVV10": 7.77, "HSE06-D3(BJ)": 8.29}}]}, "structures": {"about": "Positions in Å of the reacting groups and the atoms that hold them, with the vacuum along +z. The slab is periodic in its plane, so two bonded atoms may be printed a cell apart. The minima and saddles are r²SCAN+rVV10's.", "the path's start": "C6 3.78 2.69 10.62; C7 6.29 2.69 10.62; C11 5.03 3.55 10.61; C35 5.03 4.44 9.38; H143 5.04 4.13 11.54; Cl145 5.43 4.98 13.66", "the surface after the step": "C6 3.78 2.71 10.63; C7 6.28 2.71 10.63; C11 5.03 3.51 10.53; C35 5.03 4.46 9.38"}, "notes_on_the_results": {"doubts": ["In the path's start the surface's own atoms have moments of 0.6 μB in all, where they had almost none. So an electron has already passed, or a bond has opened, and any value that counts from that state isn't from the unreacted gas."]}, "run_times": ["relaxations with the learned potential PET-MAD and D3(BJ) (144 atoms): 35 s on 8 vCPUs (AMD EPYC).", "search for the step's paths with the learned potential PET-MAD and D3(BJ) (145 atoms): 1,093 s on 16 vCPUs (AMD EPYC).", "r²SCAN+rVV10 relaxation in our DFT code, with the learned potential PET-MAD choosing the steps, 4 runs (143 to 145 atoms): 32 to 328 s each on 16 vCPUs (AMD EPYC, Intel Xeon).", "r²SCAN+rVV10 single point in our DFT code, with a search for lower electronic states, 6 runs (143 to 145 atoms): 73 to 205 s each on 16 vCPUs (AMD EPYC, Intel Xeon, Intel Xeon 6975P-C).", "r²SCAN+rVV10 relaxation of a molecule in our DFT code, with the learned potential PET-MAD choosing the steps, 2 runs (1 to 2 atoms): 16 to 79 s each on 8 vCPUs (AMD EPYC, Intel Xeon).", "r²SCAN+rVV10 single point of a molecule in our DFT code, with a search for lower electronic states, 2 runs (1 to 2 atoms): 46 to 112 s each on 8 vCPUs (AMD EPYC, Intel Xeon).", "r²SCAN+rVV10 search for saddles and their ends in our DFT code, with the learned potential PET-MAD choosing the steps (145 atoms): 1,060 s on 16 vCPUs (AMD EPYC).", "rev-vdW-DF2 single point of a molecule in our DFT code, with a search for lower electronic states, 2 runs (1 to 2 atoms): 38 to 89 s each on 8 vCPUs (AMD EPYC, Intel Xeon).", "RPBE single point of a molecule in our DFT code, with a search for lower electronic states, 2 runs (1 to 2 atoms): 6 to 29 s each on 8 vCPUs (AMD EPYC).", "HSE06-D3(BJ) single point of a molecule in our DFT code, with a search for lower electronic states, 2 runs (1 to 2 atoms): 10 to 28 s each on 8 vCPUs (AMD EPYC).", "rev-vdW-DF2 single point in our DFT code, with a search for lower electronic states (144 atoms): 31 s on 16 vCPUs (AMD EPYC).", "RPBE single point in our DFT code, with a search for lower electronic states (144 atoms): 29 s on 16 vCPUs (AMD EPYC).", "HSE06-D3(BJ) single point in our DFT code, with a search for lower electronic states (144 atoms): 13 s on one H200.", "rev-vdW-DF2 single points on 2 structures in our DFT code, with a search for lower electronic states (145 atoms): 133 s on 16 vCPUs (AMD EPYC).", "RPBE single points on 2 structures in our DFT code, with a search for lower electronic states (145 atoms): 171 s on 16 vCPUs (AMD EPYC).", "HSE06-D3(BJ) single points on 2 structures in our DFT code, with a search for lower electronic states (145 atoms): 39 s on one H100.", "r²SCAN+rVV10 force constants by finite differences in our DFT code, 3 runs (143 to 145 atoms): 375 to 754 s each on 16 vCPUs (AMD EPYC, Intel Xeon).", "r²SCAN+rVV10 force constants by finite differences in our DFT code, 2 runs (1 to 2 atoms): 21 to 75 s each on 8 vCPUs (AMD EPYC).", "single points of a molecule or a capped cluster in HSE06-D3(BJ), ωB97M-V, r²SCAN+rVV10, in a triple-zeta basis, in our DFT code, 4 runs (1 to 14 atoms): 5 to 20 s each on 8 vCPUs (AMD EPYC, Intel Xeon).", "CCSD(T) of a molecule or a capped cluster in a triple-zeta basis, with MP2 in a quadruple-zeta one, in our DFT code, 4 runs (1 to 14 atoms): 5 to 103 s each on 8 vCPUs (AMD EPYC, Intel Xeon)."]}